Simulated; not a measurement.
{"material": "amorphous Al₆₁Zr₃₀Si₉ oxide", "family": "amorphous high-κ oxides", "design": {"base": "Al", "second": "Si", "second_percent": 9, "third": "Zr", "third_percent": 30, "fourth": null, "fourth_percent": 0, "nitrogen": 0}, "nominal_atomic_percent": {"Al": 22.63, "O": 62.89, "Si": 3.34, "Zr": 11.13}, "method": "The learned potential PET-MAD-S 1.6 cooled 6 melts of about 99 atoms (starting temperature 3400 to 4100 K) at 75 to 90 K/ps, with its pressure corrected to DFT's, to 45% of their starting temperature, and then to 300 K in a few ps. r²SCAN+rVV10 then relaxed each glass's atoms and volume at 0 K. Springs kept the hot anions from pairing. So fast a quench leaves more disorder than a real glass has, and the composition may really crystallise or unmix. VASP then calculated the cells in r²SCAN+rVV10 at one k-point, without spin. A cell counts as relaxed if no force is over 0.15 eV/Å. A learned potential proposes how the ions follow a strain or a field, and directions in which it slides are pinned. That can leave one cell's modulus a fifth too high. The moduli are Voigt's averages, an upper bound. Neighbours are counted within 1.32 times the cation's usual distance to its three nearest anions, and their means are over the cations. The mean bond length averages each kind of bond's median. The formation energy is from the elements' crystals and molecules, whose runs had their own cutoff and k-meshes, with no correction. The electrons' responses are plain r²SCAN's. The spectrum is of independent electrons on a finer mesh, with the empty bands raised by HSE06's shift. Tauc's line is fitted where α is 30,000 to 200,000 per cm, and no gap is given where it ends well below the cells' lowest transitions. The index is at 633 nm, from ε∞ in a finite field, with that spectrum's dispersion.", "check_against_measurements": {"summary": "Against measurements on dense films and bulk glasses of oxides and oxynitrides, this method's mean error, and its root-mean-square error in a change, were: density 1% low and 5% (45 cases); Young's modulus 18% low and 21% (29 cases); index 1% high and 3% (34 cases); dielectric constant κ 3% low and 37% (76 cases); Tauc gap 13% low and 23% (31 cases, and 1 with no value). Over amorphous materials of all sorts, they were 1% high and 2% for 50 bond lengths, and 1% high and 13% for 53 coordination numbers. No formation energy or thermal conductivity was compared.", "properties": {"density": {"bar": "met", "least_change_taken_as_resolved": "12%"}, "Young's modulus": {"bar": "missed, with an error in a change of 21% (23% among films), against a bar of 11% and 64% for predicting no change", "least_change_taken_as_resolved": "26%"}, "refractive index": {"bar": "missed, with an error in a change of 4.1% among films, against a bar of 3.5% and 19% for predicting no change", "least_change_taken_as_resolved": "7%"}, "dielectric constant κ": {"bar": "missed, with an error in a change of 37% (45% among films), against a bar of 15% and 90% for predicting no change", "least_change_taken_as_resolved": "57%"}, "Tauc gap": {"bar": "missed, with an error in a change of 23%, against a bar of 9% and 39% for predicting no change", "least_change_taken_as_resolved": "26%"}, "mean bond length": {"bar": "missed, with an error in a change of 2.7% among films, against a bar of 2% and 22% for predicting no change", "least_change_taken_as_resolved": "4%"}, "mean coordination number": {"bar": "missed, with an error in a change of 13% (15% among films), against a bar of 10% and 69% for predicting no change", "least_change_taken_as_resolved": "17%"}}}, "known_limit": "In the comparison with measurements, five of nine films with much La or Zr had a calculated κ of 1.6 to 1.8 times the measured one, though two of LaLuO₃ had a third too little. So a rise in κ that comes from adding either may not be real.", "density_g_per_cm3": {"mean": 3.881, "standard_error": 0.015, "cells": 6}, "youngs_modulus_gpa": {"mean": 140.754, "standard_error": 3.534, "cells": 6}, "refractive_index": {"mean": 1.834, "standard_error": 0.003, "cells": 4}, "static_dielectric_constant": {"mean": 11.732, "standard_error": 0.292, "cells": 4}, "tauc_gap_ev": {"mean": 5.552, "standard_error": 0.028, "cells": 4}, "mean_coordination": {"mean": 5.005, "standard_error": 0.016, "cells": 6}, "mean_bond_length_angstrom": {"mean": 1.913, "standard_error": 0.002, "cells": 6}, "formation_energy_ev_per_atom": {"mean": -3.323, "standard_error": 0.005, "cells": 6}, "reuss_lower_bound_on_youngs_modulus_gpa": 133.995, "neighbours": {"Al": {"O": {"number": 4.537, "median_distance_angstrom": 1.802}}, "O": {"Al": {"number": 1.63, "median_distance_angstrom": 1.802}, "Si": {"number": 0.214, "median_distance_angstrom": 1.635}, "Zr": {"number": 1.107, "median_distance_angstrom": 2.13}}, "Si": {"O": {"number": 4.0, "median_distance_angstrom": 1.635}}, "Zr": {"O": {"number": 6.258, "median_distance_angstrom": 2.13}}}, "spectrum": {"note": "Near and below the gap it includes the defect states that so fast a quench leaves.", "photon_energy_ev": [4.6, 5.1, 5.6, 6.1, 6.6, 7.1, 7.6, 8.1, 8.6], "epsilon_2": [0.0, 0.0, 0.039, 0.316, 1.043, 1.85, 2.427, 2.636, 2.803]}, "notes_on_the_results": {"remarks": ["HSE06's highest filled and lowest empty levels at Γ, which may be a defect's, lie 5.25, 5.31, 5.41, 5.26 eV apart in the cells. It puts the six levels on each side of the gap 1.20 eV further apart, on average, than r²SCAN does.", "Tauc's line is fitted to the cells' mean r²SCAN spectrum of independent electrons, raised by that much, where α is 30,000 to 200,000 cm⁻¹. α first reaches 10,000 cm⁻¹ at 5.80 eV and 100,000 cm⁻¹ at 6.45 eV.", "The cells' own indices are 1.836, 1.832, 1.841, 1.828, and those cells' mean density is 3.886 g/cm³."]}, "run_times": ["melt and quench on the learned potential PET-MAD-S 1.6 (with VASP's single points, to correct its pressure), 6 runs (97 to 102 atoms): 6,786 to 7,169 s each on 4 vCPUs (AMD EPYC).", "r²SCAN+rVV10 relaxation in VASP, 6 runs (97 to 102 atoms): 327 to 1,532 s each on 16 vCPUs (AMD EPYC, Intel Xeon).", "r²SCAN response to a field in VASP, 4 runs (97 to 102 atoms): 1,428 to 1,851 s each on 16 vCPUs (AMD EPYC).", "r²SCAN+rVV10 force constants in VASP, 4 runs (97 to 102 atoms): 467 to 565 s each on 16 vCPUs (AMD EPYC).", "r²SCAN+rVV10 elastic constants in VASP, 6 runs (97 to 102 atoms): 623 to 1,014 s each on 16 vCPUs (AMD EPYC).", "HSE06 levels in VASP, 4 runs (97 to 102 atoms): 145 to 217 s each on 16 vCPUs (AMD EPYC, Intel Xeon).", "r²SCAN optical spectrum in VASP, 4 runs (97 to 102 atoms): 397 to 754 s each on 16 vCPUs (AMD EPYC, Intel Xeon)."]}